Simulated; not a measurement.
{"formula": "ZrTi3N4", "space_group": "Cmmm", "property": "phonon spectrum", "method": {"name": "harmonic phonons by finite displacements in r²SCAN", "program": "The DFT code for the forces and phonopy 4.13 for the dynamical matrices, with our own scripts for the force constants, their interpolation and the sums", "known_error": "In our tests on crystals that r²SCAN makes metals without moments, the entropy at 298 K was typically 2% from the measured one and at worst 13% too low (13 crystals), the highest optical frequency at Γ, without any longitudinal shift, typically 4% and at worst 14% (14), and the zone's boundary wasn't tested. Those tests had phonopy's usual interpolation, and not this one, which hasn't been tested against measurement. It's least sure for the softest sound waves, which it can make too stiff or too soft, and so for the displacements, above all in layers, chains or molecules."}, "notes": ["The force constants are from frozen waves at 8 distinct wavevectors, on a superlattice that is at least 12 Å across.", "The electrons are smeared by 0.15 eV, which weakens any anomaly that comes from the Fermi surface.", "The sums over the modes are given whether or not the crystal survives to each temperature, and leave out anharmonicity, thermal expansion and the electrons' part.", "The k-points can move a metal's low modes far: in our tests a denser mesh raised one by half in one metal, and made a large imaginary one real in another.", "An instability that the Fermi surface causes between the calculated wavevectors could be missed, as could a weak one to a uniform strain.", "The Debye temperature is that of a Debye spectrum with the same mean frequency, and can lie far from the usual one, which rests on the sound waves.", "Wavevectors q are in the reciprocal axes of the conventional cell. After ≡ comes the shortest equivalent one."], "structure": {"cell": {"a": 6.127, "b": 8.66, "c": 3.066}, "sites": [["Zr", "2a", 0, 0, 0], ["Ti", "2b", 0.5, 0, 0], ["Ti", "4f", 0.25, 0.25, 0.5], ["N", "4h", 0.2618, 0, 0.5], ["N", "4i", 0, 0.2559, 0]], "relaxed_in": "r²SCAN", "starting_structure": "a calculated one from the Alexandria database"}, "values": {"has_imaginary_modes": false, "highest_frequency_cm-1": 618, "optical_frequencies_at_gamma_cm-1": [147, 162, 165, 185, 234, 245, 257, 275, 285, 463, 464, 465, 465, 485, 521, 552, 553, 556, 568, 575, 617], "frequencies_at_zone_boundary_cm-1": {"q = (0, 0, 1/2)": [111, 161, 165, 175, 212, 224, 249, 260, 266, 269, 272, 281, 435, 462, 467, 474, 490, 504, 533, 550, 560, 566, 568, 604], "q = (1, 0, 0) ≡ (0, 1, 0)": [131, 152, 161, 183, 196, 200, 200, 209, 227, 248, 265, 284, 437, 449, 462, 464, 487, 504, 542, 544, 547, 564, 579, 614], "q = (1, 0, 1/2)": [143, 154, 171, 179, 230, 239, 239, 254, 264, 270, 280, 285, 465, 465, 483, 487, 487, 521, 556, 557, 566, 570, 570, 618], "q = (1/2, 1/2, 0)": [146, 146, 162, 166, 195, 214, 221, 222, 242, 274, 274, 291, 466, 472, 476, 478, 485, 498, 546, 552, 557, 579, 581, 604], "q = (1/2, 1/2, 1/2)": [181, 187, 192, 199, 206, 232, 238, 246, 262, 270, 279, 293, 468, 470, 471, 478, 495, 512, 547, 554, 580, 583, 588, 588]}, "dispersion_cm-1": {"(ζ, 0, 0)": {"ζ = 0": [0, 0, 0, 147, 162, 165, 185, 234, 245, 257, 275, 285, 463, 464, 465, 465, 485, 521, 552, 553, 556, 568, 575, 617], "ζ = 1/4*": [75, 75, 128, 160, 167, 176, 190, 238, 250, 262, 276, 281, 464, 467, 470, 471, 482, 514, 548, 552, 554, 573, 574, 614], "ζ = 1/2*": [128, 141, 166, 177, 193, 199, 214, 216, 260, 261, 272, 284, 460, 466, 475, 475, 486, 497, 542, 549, 550, 574, 577, 611], "ζ = 3/4*": [143, 165, 167, 181, 193, 198, 204, 224, 239, 255, 266, 285, 445, 456, 467, 469, 487, 498, 542, 545, 547, 571, 577, 612], "ζ = 1": [131, 152, 161, 183, 196, 200, 200, 209, 227, 248, 265, 284, 437, 449, 462, 464, 487, 504, 542, 544, 547, 564, 579, 614]}, "(0, ζ, 0)": {"ζ = 0": [0, 0, 0, 147, 162, 165, 185, 234, 245, 257, 275, 285, 463, 464, 465, 465, 485, 521, 552, 553, 556, 568, 575, 617], "ζ = 1/4*": [52, 53, 93, 154, 159, 176, 184, 238, 246, 258, 276, 280, 459, 463, 467, 470, 487, 518, 553, 554, 557, 569, 576, 613], "ζ = 1/2*": [97, 98, 151, 161, 177, 180, 200, 241, 242, 257, 258, 289, 453, 460, 466, 472, 489, 512, 552, 553, 557, 568, 579, 609], "ζ = 3/4*": [136, 136, 138, 175, 185, 208, 210, 223, 230, 249, 258, 289, 443, 453, 463, 468, 489, 506, 547, 547, 550, 566, 579, 611], "ζ = 1": [131, 152, 161, 183, 196, 200, 200, 209, 227, 248, 265, 284, 437, 449, 462, 464, 487, 504, 542, 544, 547, 564, 579, 614]}, "(0, 0, ζ)": {"ζ = 0": [0, 0, 0, 147, 162, 165, 185, 234, 245, 257, 275, 285, 463, 464, 465, 465, 485, 521, 552, 553, 556, 568, 575, 617], "ζ = 1/8*": [75, 75, 126, 155, 169, 171, 196, 244, 251, 253, 276, 281, 462, 469, 469, 471, 487, 515, 553, 554, 556, 567, 578, 613], "ζ = 1/4*": [128, 140, 167, 177, 202, 208, 230, 233, 256, 257, 262, 286, 453, 472, 475, 484, 488, 501, 547, 555, 558, 569, 580, 605], "ζ = 3/8*": [130, 160, 168, 197, 207, 228, 242, 251, 252, 264, 268, 284, 441, 468, 469, 484, 489, 497, 538, 551, 559, 569, 575, 601], "ζ = 1/2": [111, 161, 165, 175, 212, 224, 249, 260, 266, 269, 272, 281, 435, 462, 467, 474, 490, 504, 533, 550, 560, 566, 568, 604]}}, "density_of_states": {"bin_width_cm-1": 40, "percent_of_modes": [0, 0, 1, 6, 12, 10, 17, 3, 0, 0, 0, 15, 10, 11, 10, 4]}, "mean_frequency_cm-1": 370, "mean_frequency_by_element_cm-1": {"Zr": 218, "Ti": 232, "N": 511}, "debye_temperature_of_the_mean_frequency_K": 709, "widest_gap_cm-1": 139, "branch_groups": [{"branches": 12, "range_cm-1": [0, 296], "kinetic_energy_percent": {"Ti": 72, "Zr": 24}}, {"branches": 12, "range_cm-1": [435, 618], "kinetic_energy_percent": {"N": 96}}], "zero_point_energy_meV_per_atom": 68.7, "vibrational_free_energy_meV_per_atom": {"50 K": 69, "100 K": 68, "200 K": 61, "298 K": 48, "600 K": -30, "1000 K": -188}, "vibrational_entropy_J_per_K_mol_atoms": {"50 K": 0.4, "100 K": 2.9, "200 K": 10.0, "298 K": 16.7, "600 K": 31.7, "1000 K": 43.8}, "isochoric_heat_capacity_J_per_K_mol_atoms": {"50 K": 1.4, "100 K": 6.4, "200 K": 14.5, "298 K": 18.9, "600 K": 23.1, "1000 K": 24.3}, "isochoric_specific_heat_at_298_K_J_per_g_K": 0.52, "mean_on_site_force_constant_N_per_m": {"Zr": 296, "Ti": 165, "N": 221}, "rms_displacement_along_one_axis_at_298_K_Å": {"Zr": 0.05, "Ti": 0.062, "N": 0.059}, "rms_displacement_along_one_axis_at_0_K_Å": {"Zr": 0.031, "Ti": 0.041, "N": 0.05}, "rms_displacement_by_axis_at_298_K_Å": {"Zr": {"a": 0.05, "b": 0.051, "c": 0.048}, "Ti": {"a": 0.063, "b": 0.06, "c": 0.063}, "N": {"a": 0.059, "b": 0.059, "c": 0.059}}}, "ground_state": {"method": "r²SCAN", "program": "dft", "energy_above_hull_meV_per_atom": 53, "magnetic_order": "none"}, "notes_on_the_results": {"notes": ["For the interpolation, each force constant is shared among its pair's periodic images, with weights that fall as the seventh power of their distance, and the shares are then adjusted to meet Born and Huang's conditions of rotational invariance and zero stress. That leaves the modes at the superlattice's own wavevectors as they were calculated.", "The zone's boundary is listed only where a wave doubles the cell. The softest mode there has 100% of its kinetic energy on Ti. Ti moves furthest.", "The dispersion's lines are in the reciprocal axes of the conventional cell, and run from Γ up to the wave that doubles the primitive cell. A point with * is interpolated, which is least sure for the lowest branches, and can make a real mode imaginary, or an imaginary one real."]}, "run_times": {"this_property": ["r²SCAN single point, 18 runs: from 15 s (8 atoms, 1,024 k-points) to 8.3 min (32 atoms, 256 k-points) on 4 vCPUs, summing to 30 min.", "r²SCAN single point, 34 runs: from 13 s (8 atoms, 1,024 k-points) to 99 s (32 atoms, 256 k-points) on 16 vCPUs, summing to 26 min.", "r²SCAN single point, 4 runs: from 4 s (16 atoms, 512 k-points) to 5 s (32 atoms, 256 k-points) on one H100 GPU, summing to 17 s.", "phonopy, phonon spectrum and thermal properties from given force constants (8 atoms): 2 s on 4 vCPUs (Intel Xeon).", "phonopy, phonon spectrum and thermal properties from given force constants (8 atoms): 2 s on 1 vCPU (Intel Xeon).", "phonopy, phonon density of states from given force constants (8 atoms): 1 s on 1 vCPU (Intel Xeon).", "phonopy, phonon dispersion from given force constants (8 atoms): 1 s on 1 vCPU (Intel Xeon).", "Together these used 8.9 vCPU-hours and 17 s of an H100."]}}